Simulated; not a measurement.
{"formula": "La5Ge2Bi2", "space_group": "Cmce", "property": "magnetic ordering temperature, exchange couplings and magnons", "method": {"name": "r²SCAN linear response, with a classical Monte Carlo", "program": "The DFT code and UppASD 6.0.2"}, "notes": ["The spins are turned slightly, with all the electrons free to relax, and the energy is mapped on E = −Σ J e·e over pairs of unit vectors, so a positive J favours parallel spins.", "The Curie–Weiss temperature is much rougher than an ordering temperature, and can have the wrong sign where couplings compete.", "A coupling's neighbours are the number of such pairs that an atom of its first site has, on average.", "An element's sites are numbered as they come in the structure.", "The values leave out spin–orbit coupling."], "caution": "Some of these results are doubtful; see the notes after them.", "structure": {"cell": {"a": 16.165, "b": 8.437, "c": 8.467}, "sites": [["La", "4a", 0, 0, 0], ["La", "16g", 0.1267, 0.1644, 0.3376], ["Ge", "8f", 0, 0.1422, 0.6417], ["Bi", "8d", 0.2049, 0, 0]], "relaxed_in": "r²SCAN+rVV10", "starting_structure": "a calculated one from the Alexandria database"}, "values": {"curie_temperature_K": 37, "mean_field_temperature_K": 43, "curie_weiss_temperature_K": 43, "model_keeps_the_order": true, "magnon_bandwidth_meV": 192, "mean_spins_with_what_they_induce_μB": {"La1": 0.23, "La2": 0.12}, "chief_couplings": [{"pair": "La1–La2", "distance_Å": 3.76, "neighbours": 4, "J_meV": 1.08}, {"pair": "La1–La2", "distance_Å": 3.78, "neighbours": 4, "J_meV": 0.8}, {"pair": "La2–La2", "distance_Å": 3.91, "neighbours": 1, "J_meV": 1.07}, {"pair": "La2–La2", "distance_Å": 4.09, "neighbours": 1, "J_meV": 0.66}, {"pair": "La2–La2", "distance_Å": 4.47, "neighbours": 4, "J_meV": 0.09}, {"pair": "La2–La2", "distance_Å": 5.66, "neighbours": 1, "J_meV": 0.67}, {"pair": "La1–La1", "distance_Å": 5.98, "neighbours": 4, "J_meV": 0.55}, {"pair": "La1–La1", "distance_Å": 9.12, "neighbours": 4, "J_meV": 0.36}, {"pair": "La1–La1", "distance_Å": 9.12, "neighbours": 4, "J_meV": 0.25}]}, "ground_state": {"method": "r²SCAN+rVV10", "program": "dft", "energy_above_hull_meV_per_atom": 31, "magnetic_order": "ferromagnetic", "kind_of_order_is_decided_in_this_method": false}, "notes_on_the_results": {"notes": ["No d or f shell in it has a moment of over 0.25 μB, so the model takes the atoms with the largest moments for its spins. Such moments needn't act as rigid spins, so its temperatures may be far off.", "In this calculation it is a metal.", "All of one atom's couplings add up to: La1 +17.0, La2 +8.10 meV. The model fades them out between 12 and 24 Å, and each sum is of the faded ones, though the chief couplings are given whole. Couplings that aren't listed change these sums markedly.", "In the model this order is stable against every small turn, so no spiral, canting or other order lies lower.", "Moments this small change their size as they turn, which the model leaves out, so the temperatures may be wrong by a factor of two or more.", "The magnons are from linear spin-wave theory without anisotropy, and the stiffness D of ħω = Dq² is 897 meV Å². That is an exchange stiffness A of 0.89 pJ/m. But the long waves depend too much on distant couplings for that to be given as a value. The higher magnons would be broadened by the electrons' spin flips. The model holds these small moments at a fixed size, so its magnons may be far off.", "The response is on a k-mesh of 162 points, with a smearing of 0.1 eV.", "A metal's distant couplings converge slowly. In our test on 142 metals of up to 16 atoms, by the force theorem, a k-mesh 1.5 times as fine, with the couplings faded out by 36 Å, changed the mean-field temperature by a median 1%. It changed those stiffnesses and magnon speeds that we would give as values by a median 3%, and one in ten by over 14%, and it reversed the order's stability against small turns in 9 of the metals.", "The remaining notes are on the crystal's structure and ground state.", "The magnetic order is undecided, since the lowest states are too close to rank with confidence. DFT often gives a metal weak moments that the real one lacks, so this one's may not be real."]}, "run_times": {"this_property": ["r²SCAN single point (18 atoms, 36 k-points, spin-polarised, light settings): 35 s on 4 vCPUs (AMD EPYC).", "r²SCAN single point with exchange couplings (18 atoms, 162 k-points, spin-polarised): 53 min on 16 vCPUs (Intel Xeon).", "UppASD, classical Heisenberg Monte Carlo temperature scan with the model's ground state and spin waves (10 spins and 4,966 couplings per cell, supercells of some thousands of spins): 5.3 min on 2 vCPUs (AMD EPYC).", "Together these used 14 vCPU-hours."]}}